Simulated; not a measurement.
{"formula": "CaPt3Ga2", "space_group": "P6/mmm", "property": "surface energy and work function", "of": {"face": "(2 0 -2 1)", "terminations": ["Ga, with 3 Pt at 0.34 Å beneath it as cut", "Ca, with Ga at 0.69 Å beneath it as cut"]}, "method": {"name": "r²SCAN on a slab", "program": "dft", "known_error": "In our r²SCAN tests, work functions were 0.2 eV too low on average and up to 0.7 (37 faces of 16 crystals), and five elements' mean surface energies within 21% of measurement; compounds' are untested."}, "notes": ["The surface stress is rough: in our test on one face of a metal, it went from 0.8 to 1.9 N/m with the mesh and the thickness.", "The slab's two sides differ, so its energy and stress are their means, and any pair of numbers is in the order of the terminations.", "The slab is bare and stoichiometric. A learned potential (PET-OMat) chose its cut and starting positions, from which r²SCAN relaxed it, with its middle held. A reconstruction may have been missed, and no other thickness was tried.", "The values leave out spin–orbit coupling."], "values": {"mean_surface_energy_J_per_m2": 1.33, "work_function_eV": [4.68, 3.76], "mean_tensile_surface_stress_averaged_over_directions_N_per_m": 1.5, "outer_atoms_move_out_from_slab_middle_A": [{"Ga": 0.09}, {"Ca": -0.39}]}, "structure": {"cell": {"a": 5.597, "c": 3.936}, "sites": [["Ca", "1a", 0, 0, 0], ["Pt", "3g", 0.5, 0, 0.5], ["Ga", "2c", "1/3", "2/3", 0]], "relaxed_in": "r²SCAN", "starting_structure": "a calculated one from the Open Quantum Materials Database", "slab": {"atoms": 30, "thickness_A": 10.3, "surface_cell": {"a": 5.6, "b": 9.66, "gamma": 73.2}}}, "ground_state": {"method": "r²SCAN", "program": "dft", "energy_above_hull_meV_per_atom": 0, "magnetic_order": "none"}, "notes_on_the_results": {"notes": ["The cut breaks 19.3 Ca–Pt (3.42 Å), 11.6 Pt–Ga (2.55 Å), 9.7 Ca–Ga (3.23 Å), 7.7 Pt–Pt (2.80 Å) and 1.9 Ca–Ca (3.94 Å) bonds per nm², for the two new faces together.", "Another cut of this face gives 1.3 J/m²."]}, "run_times": {"this_property": ["The learned potential PET-OMat, first guess at the structure, which DFT may not use (6 atoms): 10 s on 4 vCPUs (AMD EPYC).", "The learned potential PET-OMat, screening and relaxations of candidate slabs, 3 runs (at most 112 atoms): from 37 s (1 face) to 4.0 min (11 faces) on 16 vCPUs, summing to 5.8 min.", "r²SCAN relaxation in a fixed cell, 7 runs (cell with vacuum): from 20 s (18 atoms, 70 k-points, 5 steps) to 2.9 min (60 atoms, 16 k-points, 5 steps) on 16 vCPUs, summing to 7.5 min.", "r²SCAN single point, 10 runs: from 20 s (18 atoms, 140 k-points, cell with vacuum) to 2.6 min (48 atoms, 60 k-points, cell with vacuum) on 16 vCPUs, summing to 13 min.", "r²SCAN single point, 3 runs (6 atoms): from 17 s (1,700 k-points) to 1.7 min (1,920 k-points) on 4 vCPUs (Intel Xeon), summing to 3.0 min.", "Together these used 7.1 vCPU-hours.", "These runs were for 7 cuts of its faces together."]}}